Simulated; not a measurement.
{"formula": "CsBe2UCl8", "space_group": "R-3", "property": "magnetic ground state among collinear orders", "method": {"name": "r²SCAN+U (U = 1 eV on uranium)", "program": "dft", "known_error": "On oxides and halides of Ce and uranium we have tested it on only two measured magnets, which are too few to give its error."}, "notes": ["The moments are spins alone, and a site's is that within a sphere whose radius is about 0.4 of its atom's shortest bond.", "The values with spin–orbit coupling rest on a further run, with no atom moved and the spins started along c. All the others leave it out. A small change in an actinide's spin doesn't show that the coupling matters little.", "The moments on uranium are the spins alone, without the orbital moment, which opposes the spin and is usually as large or larger. The real moments on uranium, and their order, may be quite different, or they may vanish.", "In our tests on UO₂, CeO₂ and CeF₃, the gap in r²SCAN+U was about 1 to 3 eV too narrow (against the measured gaps in Chen and Kaltsoyannis, J. Phys. Chem. C 126, 11426, 2022; Lukens et al., Chemical Science, 2023; and Itoh et al., Journal of Luminescence, 2009).", "With spin–orbit coupling a gap in r²SCAN+U is usually too narrow, so it needn't be nearer the real one than the gap without."], "caution": "Some of these results are doubtful; see the notes after them.", "structure": {"cell": {"a": 6.308, "c": 28.801}, "sites": [["Cs", "3a", 0, 0, 0], ["Be", "6c", 0, 0, 0.25], ["U", "3b", 0, 0, 0.5], ["Cl", "6c", 0, 0, 0.3171], ["Cl", "18f", 0.0129, 0.3127, 0.7761]], "relaxed_in": "r²SCAN+U (U = 1 eV on uranium)", "starting_structure": "a calculated one from the Alexandria database"}, "values": {"magnetic_order": "ferromagnetic", "kind_of_order_is_decided_in_this_method": false, "net_moment_μB_per_formula_unit": 3.0, "magnetisation_T": 0.11, "site_moments_μB": {"U": 2.73}, "with_spin_orbit": {"sizes_of_spin_moments_μB": {"U": 2.63}, "net_spin_moment_μB_per_formula_unit": 2.9}, "without_it_on_the_same_k_points": {"sizes_of_spin_moments_μB": {"U": 2.73}, "net_spin_moment_μB_per_formula_unit": 3.0}, "list_of_orders": [{"order": "spins opposed in none of the U–U pairs at 6.31 Å and all at 10.27 Å", "energy_meV_per_magnetic_atom": -0.1}, {"order": "spins opposed in 2/3 of the U–U pairs at 6.31 Å and 1/3 at 10.27 Å", "energy_meV_per_magnetic_atom": -0.1}, {"order": "spins opposed in 2/3 of the U–U pairs at 6.31 Å and 2/3 at 10.27 Å", "energy_meV_per_magnetic_atom": 0.0}, {"order": "parallel spins", "energy_meV_per_magnetic_atom": 0}]}, "ground_state": {"method": "r²SCAN+U", "program": "dft", "energy_above_hull_meV_per_atom": 44}, "notes_on_the_results": {"notes": ["By their coarse meshes of k-points, the list's energies can be several meV off.", "The lowest orders that were compared lie within 1 meV per magnetic atom of each other, so in this method the crystal would order only below about 10 K, if at all, unless other pairs of spins couple more strongly.", "The magnetic order is undecided, since the lowest states are too close to rank with confidence. One of them has opposed spins and no net moment, and the values are for another.", "This is the lowest state found from eight collinear starts. The list's distances and energies, per U, are from rougher runs with fewer k-points, on the structure relaxed from parallel spins. With the full k-points, and relaxed only where that promised a gain, the best other state lies within 0.1 meV per U of it. The list leaves out the state without moments, which lies at +3113.", "The electrons with a U may settle in several states, and this is the lowest that a search found in this cell."]}}